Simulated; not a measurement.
{"formula": "SrYPt4", "space_group": "F-43m", "property": "relaxed structure and formation energy", "method": {"name": "r²SCAN", "program": "our DFT code", "known_error": "On alloys and other crystals with few anions or none in our tests, it missed measured formation enthalpies by 0.05 eV per atom and volumes by 1.5% on average. Its competing phases and elements may have used any of our builds. Put on one zero, their energies agreed within 0.13 meV per atom in nine of ten, but about one magnetic run in fifty ended in another state."}, "notes": ["A learned potential took the relaxation's first steps, and DFT finished it. No distortion of lower symmetry was looked for, except any that an order of spins or orbitals brings, so the crystal may be unstable against one.", "The values with spin–orbit coupling rest on a further run, with no atom moved. All the others leave it out. In our tests on six compounds, our DFT code and VASP differed by 0.01 eV per atom on average in the coupling's effect on the formation energy.", "The hull is built from a list of measured and predicted phases of these elements, in the same method. Most of those were relaxed by a learned potential and then loosely by DFT, which in a few left the potential's cell as it was.", "In our tests the cohesive energies of 22 transition metals missed by 0.4 eV per atom on average, and a compound carries its elements' errors in proportion.", "The states at the Fermi level are averaged over about 0.1 eV.", "The formation energy is relative to fcc Sr (ferromagnetic in r²SCAN, unlike the real metal; the moments lower that metal by about 8 meV per Sr atom), hcp Y (ferromagnetic in r²SCAN, unlike the real metal; the moments lower that metal by about 40 meV per Y atom) and fcc Pt.", "Our list of phases has no other structure of this formula, so none was compared."], "values": {"formation_energy_eV_per_atom": -1.021, "energy_above_hull_meV_per_atom": 60, "cohesive_energy_eV_per_atom": 5.79, "band_gap_eV": 0.0, "states_at_fermi_level_per_eV_per_atom": 0.73, "unenhanced_sommerfeld_coefficient_mJ_per_K2_per_mol_of_atoms": 1.72, "density_g_per_cm3": 13.77, "volume_Å3_per_atom": 19.23, "magnetic_order": "none", "formation_energy_with_spin_orbit_eV_per_atom": -0.997, "band_gap_with_spin_orbit_eV": 0.0, "states_at_fermi_level_with_spin_orbit_per_eV_per_atom": 0.82, "dimensions_of_bonding": 3, "is_polar": false, "nearest_neighbours_Å": {"Pt–Pt": 2.73, "Sr–Pt": 3.2, "Y–Pt": 3.2}, "neighbours": {"Sr": "12 Pt at 3.20 Å and 4 Y at 3.35 Å", "Y": "12 Pt at 3.20 Å and 4 Sr at 3.35 Å", "Pt": "6 Pt at 2.73 Å, 3 Y at 3.20 Å and 3 Sr at 3.20 Å [icosahedron]"}, "lowest_mixture_of_other_formulas": [{"formula": "SrPt2", "space_group": "Fd-3m", "share_of_atoms": 0.5, "formation_energy_eV_per_atom": -0.946, "structure_is_from": "the Materials Project"}, {"formula": "YPt2", "space_group": "Cmcm", "share_of_atoms": 0.5, "formation_energy_eV_per_atom": -1.216, "structure_is_from": "our own calculations"}], "energy_above_that_mixture_meV_per_atom": 60}, "structure": {"cell": {"a": 7.728}, "sites": [["Sr", "4a", 0, 0, 0], ["Y", "4c", 0.25, 0.25, 0.25], ["Pt", "16e", 0.6249, 0.6249, 0.6249]], "relaxed_in": "r²SCAN", "before_relaxation": {"source": "a calculated one from the Alexandria database", "space_group": "F-43m", "cell": {"a": 7.786}, "sites": [["Sr", "4a", 0, 0, 0], ["Y", "4c", 0.25, 0.25, 0.25], ["Pt", "16e", 0.6249, 0.6249, 0.6249]]}}, "notes_on_the_results": {"notes": ["The YPt₂ in the mixture lies 45 meV per atom below a measured form, which is in space group Fd-3m (COD 2310882).", "No lower state came from starting with parallel spins."]}, "run_times": {"relaxation_and_ground_state": ["The learned potential PET-MAD, first guess at the structure, which DFT may not use (6 atoms): 9 s on 4 vCPUs (AMD EPYC).", "Our DFT code, r²SCAN single point, 5 runs (6 atoms): from 6 s (7×7×7 k-mesh, light settings) to 8 s (7×7×7 k-mesh, spin-polarised, light settings) on 4 vCPUs (AMD EPYC), summing to 37 s.", "Our DFT code, r²SCAN relaxation (6 atoms, 7×7×7 k-mesh, 4 steps): 10 s on 4 vCPUs (AMD EPYC).", "Our DFT code, r²SCAN single point with band energies (6 atoms, 7×7×7 k-mesh, bands at 72 k-points): 13 s on 4 vCPUs (AMD EPYC).", "Our DFT code, r²SCAN single point with density of states (6 atoms, 6×6×6 k-mesh, 12×12×12 k-mesh for the density of states): 12 s on 4 vCPUs (AMD EPYC).", "Our DFT code, r²SCAN+SOC single point with density of states (6 atoms, 6×6×6 k-mesh, 12×12×12 k-mesh for the density of states): 14 s on 16 vCPUs (AMD EPYC).", "Together these used 9.1 vCPU-minutes."]}}